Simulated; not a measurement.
{"formula": "SrIrGe", "space_group": "P6_3/mmc", "property": "optical response and colour of a metal", "method": {"name": "r²SCAN", "program": "dft", "known_error": "In our tests on 21 metals, its reflectance near 633 nm missed the measured one by 4 percentage points in the median, but by 19 to 28 in copper, TiN and AuAl₂, and in an earlier test by 38 in VN."}, "notes": ["The spectrum is that of independent particles, without local fields or spin–orbit coupling. The free electrons' damping isn't calculated, but taken as 0.1 eV. The transitions between bands are smeared by 0.1 eV, and their lifetimes, which would smooth peaks and dips, are left out.", "The lowest plasmon is taken as the first energy at which ε₁ rises through zero with an ε₂ under 2, or under 5 if that zero is sharp. The strongest peak of energy loss can lie far higher. Over 8 eV ε₁ often grazes zero, so the plasmon can be many eV wide, and another zero could have counted. Its energy hasn't been tested against measurement."], "caution": "The crystal's structure or ground state is in some doubt; see the notes after the results.", "values": {"unscreened_plasma_energy_of_free_electrons_eV": 4.98, "least_unscreened_plasma_energy_over_polarisations_eV": 2.44, "polarisation_of_plasmon_and_onset": "across c", "lowest_plasmon_eV": 13.81, "interband_onset_eV": null, "reflectance_percent": {"450 nm": 53, "550 nm": 54, "633 nm": 51, "650 nm": 50}, "permittivity_at_633_nm": {"ε1": -2.3, "ε2": 15}, "interband_ε2": {"0.5 eV": 36, "0.75 eV": 12, "1 eV": 7.2, "1.25 eV": 3.5, "1.5 eV": 8.7, "2 eV": 14, "3 eV": 8.4, "5 eV": 4.3}, "plasmonic_quality_−ε1/ε2_at_633_nm": 0.16, "colour_CIELAB": {"L*": 78, "a*": -2, "b*": 1, "C*": 2}, "sunlight_absorbed_by_an_opaque_piece_percent": 44, "daylight_through_a_10_nm_film_percent": 31, "width_of_hyperbolic_range_eV": 0.2, "absorption_of_a_small_sphere_in_water_um2_per_um3": {"400 to 700 nm": 17, "700 to 1350 nm": 6.7}, "mean_interband_ε2_from_800_to_2500_nm": 10}, "structure": {"cell": {"a": 4.172, "c": 9.411}, "sites": [["Sr", "2a", 0, 0, 0], ["Ir", "2c", "1/3", "2/3", 0.25], ["Ge", "2d", "1/3", "2/3", 0.75]], "relaxed_in": "r²SCAN", "starting_structure": "a calculated one from the Alexandria database"}, "ground_state": {"method": "r²SCAN", "program": "dft", "energy_above_hull_meV_per_atom": 48, "magnetic_order": "none"}, "notes_on_the_results": {"notes": ["A reflectance is a flat surface's at normal incidence, and the colour is that of its mirror reflection in daylight. They and ε are means over polarisations. The film is free-standing, and the sunlight is AM1.5G. The sphere is far smaller than the wavelength, and a value for a range is a mean over photon energy.", "The crystal is so anisotropic that the film is calculated from the whole tensor of ε, and not from its mean. The film's value is the daylight that passes through flat grains which are much wider than the wavelength, averaged over all their orientations, for unpolarised light that falls face on. A single crystal 10 nm thick would pass 23 to 39%, depending on its orientation. A film whose grains are far smaller than its thickness would pass 32%, by Bruggeman's effective medium. We haven't tested either model of the grains against a measured film, and grains of a size between them can give a value outside both.", "The free electrons' plasma energy is 4.98 eV (5.9 across c and 2.4 along c). The plasmon is given for light polarised across c, where the crystal conducts best. That polarisation's ε₁ first rises through zero at 1.52 eV, but with an ε₂ of 14 that is too damped to count as a plasmon. The lowest zero that is sharp, or has little loss, is the plasmon at 13.81 eV.", "Up to 8 eV, the mean ε₂ of the transitions between bands has local peaks of 15 at 1.9 eV and 4.3 at 5.0 eV. For light polarised across c, the ε₂ of the transitions between bands is already over 1 at 0.3 eV, the lowest energy that is looked at, so no onset is given. A clear window, in which it stays under 1 just above the plasmon, is looked for only where the plasmon lies under 5 eV.", "At 633 nm, by axis, ε is −8.3 + 20i across c and 9.7 + 2.6i along c. Depending on the polarisation, it reflects 63% across c and 27% along c, a contrast of 36 points.", "Between 0.5 and 5 eV, a small sphere of it in water absorbs with its most prominent peak at 4.28 eV, where its cross-section for each volume is 101 μm² per μm³ and ε is −2.1 + 2.9i for the polarisation that absorbs most. The sphere's plasmon needs ε₁ near −3.5 and a small ε₂.", "From 1.18 eV to 1.38 eV the crystal is hyperbolic: ε₁ is negative for one polarisation and positive for another, and in both larger in size than ε₂. The loss matters least at 1.33 eV, where ε is −11 + 5.9i across c and 4.2 + 2.3i along c. Its lower end is set by the positive ε₁, and just beyond it ε is 2.8 + 2.8i along c. Its upper end is set by the negative ε₁, and just beyond it ε is −6.5 + 7.1i across c.", "The remaining notes are on the crystal's structure and ground state.", "Another structure of this formula, one from Alexandria in space group P4/nmm, lies 36 meV per atom below the crystal."]}, "run_times": {"this_property": ["r²SCAN single point with independent-particle optics (6 atoms, 605 k-points, 103 bands, k·p interpolation between the k-points): 69 s on 4 vCPUs (Intel Xeon)."]}}